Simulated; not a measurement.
{"formula": "Ni20Ga3B6", "space_group": "Fm-3m", "property": "phonon spectrum", "method": {"name": "harmonic phonons by finite displacements in r²SCAN", "program": "The DFT code for the forces and phonopy 4.13 for the interpolation, with our own scripts for the force constants and sums", "known_error": "In our tests on crystals that r²SCAN makes metals without moments, the entropy at 298 K was typically 2% from the measured one and at worst 13% too low (13 crystals), the highest optical frequency at Γ, without any longitudinal shift, typically 4% and at worst 14% (14), and the zone's boundary wasn't tested."}, "notes": ["The force constants are from frozen waves at 3 distinct wavevectors, on a superlattice that is at least 14 Å across.", "The electrons are smeared by 0.15 eV, which weakens any anomaly that comes from the Fermi surface.", "The sums over the modes are given whether or not the crystal survives to each temperature, and leave out anharmonicity, thermal expansion and the electrons' part.", "The k-points can move a metal's low modes far: in our tests a denser mesh raised one by half in one metal, and made a large imaginary one real in another.", "An instability that the Fermi surface causes between the calculated wavevectors could be missed, as could a weak one to a uniform strain.", "The Debye temperature is that of a Debye spectrum with the same mean frequency, and can lie far from the usual one, which rests on the sound waves.", "The dispersion's lines are in the reciprocal axes of the conventional cell, and run from Γ up to the wave that doubles the primitive cell. A point with * is interpolated, which is least sure for the lowest branches, and can make a real mode imaginary."], "values": {"has_imaginary_modes": false, "highest_frequency_cm-1": 579, "optical_frequencies_at_gamma_cm-1": [99, 99, 99, 111, 111, 111, 116, 116, 116, 131, 131, 149, 149, 149, 160, 160, 160, 179, 181, 181, 181, 184, 184, 185, 187, 187, 187, 202, 202, 202, 205, 205, 205, 215, 215, 229, 229, 229, 232, 232, 232, 248, 263, 263, 263, 266, 266, 266, 267, 267, 267, 270, 270, 270, 270, 270, 270, 282, 282, 282, 286, 286, 286, 300, 310, 310, 488, 488, 492, 492, 492, 522, 522, 522, 540, 549, 549, 549, 574, 574, 574, 575, 575, 575], "frequencies_at_zone_boundary_cm-1": {"L": [75, 75, 85, 85, 92, 95, 95, 121, 123, 125, 125, 144, 144, 149, 149, 149, 154, 156, 156, 172, 172, 178, 178, 185, 188, 188, 191, 191, 191, 193, 196, 198, 198, 208, 217, 218, 218, 218, 223, 223, 227, 229, 229, 229, 229, 237, 238, 238, 255, 255, 258, 260, 260, 266, 269, 269, 274, 277, 280, 284, 284, 284, 286, 286, 299, 299, 306, 306, 308, 486, 486, 495, 495, 516, 523, 533, 539, 540, 540, 547, 547, 560, 560, 567, 569, 569, 579], "X": [81, 81, 88, 88, 88, 101, 120, 120, 122, 122, 131, 137, 137, 144, 149, 153, 156, 158, 158, 172, 178, 185, 186, 187, 188, 188, 193, 194, 194, 200, 200, 202, 202, 204, 212, 213, 213, 213, 220, 221, 221, 227, 227, 232, 232, 239, 239, 248, 248, 250, 250, 253, 255, 264, 265, 265, 274, 274, 282, 283, 283, 283, 291, 294, 297, 301, 301, 305, 318, 484, 496, 496, 501, 505, 524, 527, 545, 545, 545, 553, 553, 560, 560, 562, 562, 563, 577]}, "dispersion_cm-1": {"(ζ, 0, 0)": {"ζ = 0": [0, 0, 0, 99, 99, 99, 111, 111, 111, 116, 116, 116, 131, 131, 149, 149, 149, 160, 160, 160, 179, 181, 181, 181, 184, 184, 185, 187, 187, 187, 202, 202, 202, 205, 205, 205, 215, 215, 229, 229, 229, 232, 232, 232, 248, 263, 263, 263, 266, 266, 266, 267, 267, 267, 270, 270, 270, 270, 270, 270, 282, 282, 282, 286, 286, 286, 300, 310, 310, 488, 488, 492, 492, 492, 522, 522, 522, 540, 549, 549, 549, 574, 574, 574, 575, 575, 575], "ζ = 1/2*": [50, 50, 93, 94, 94, 97, 105, 113, 113, 124, 124, 125, 137, 143, 147, 147, 153, 155, 155, 158, 174, 180, 182, 185, 185, 185, 188, 188, 193, 196, 204, 207, 207, 209, 211, 211, 214, 215, 220, 220, 227, 231, 234, 234, 235, 246, 246, 247, 252, 255, 263, 264, 264, 266, 266, 272, 272, 272, 278, 279, 282, 282, 287, 290, 296, 296, 300, 306, 314, 486, 492, 494, 494, 501, 523, 532, 532, 533, 547, 550, 550, 565, 565, 569, 573, 573, 576], "ζ = 1": [81, 81, 88, 88, 88, 101, 120, 120, 122, 122, 131, 137, 137, 144, 149, 153, 156, 158, 158, 172, 178, 185, 186, 187, 188, 188, 193, 194, 194, 200, 200, 202, 202, 204, 212, 213, 213, 213, 220, 221, 221, 227, 227, 232, 232, 239, 239, 248, 248, 250, 250, 253, 255, 264, 265, 265, 274, 274, 282, 283, 283, 283, 291, 294, 297, 301, 301, 305, 318, 484, 496, 496, 501, 505, 524, 527, 545, 545, 545, 553, 553, 560, 560, 562, 562, 563, 577]}, "(ζ, ζ, 0)": {"ζ = 0": [0, 0, 0, 99, 99, 99, 111, 111, 111, 116, 116, 116, 131, 131, 149, 149, 149, 160, 160, 160, 179, 181, 181, 181, 184, 184, 185, 187, 187, 187, 202, 202, 202, 205, 205, 205, 215, 215, 229, 229, 229, 232, 232, 232, 248, 263, 263, 263, 266, 266, 266, 267, 267, 267, 270, 270, 270, 270, 270, 270, 282, 282, 282, 286, 286, 286, 300, 310, 310, 488, 488, 492, 492, 492, 522, 522, 522, 540, 549, 549, 549, 574, 574, 574, 575, 575, 575], "ζ = 1/2*": [68, 69, 90, 94, 96, 98, 103, 118, 121, 124, 124, 130, 139, 144, 149, 151, 151, 156, 159, 167, 176, 178, 184, 185, 186, 187, 188, 190, 193, 196, 203, 204, 205, 205, 212, 212, 216, 219, 221, 222, 224, 226, 229, 231, 233, 238, 240, 244, 252, 254, 255, 259, 261, 264, 270, 270, 274, 276, 279, 279, 285, 286, 286, 287, 298, 299, 305, 307, 311, 486, 488, 495, 496, 509, 527, 530, 535, 537, 544, 550, 553, 561, 561, 563, 568, 575, 575], "ζ = 1": [81, 81, 88, 88, 88, 101, 120, 120, 122, 122, 131, 137, 137, 144, 149, 153, 156, 158, 158, 172, 178, 185, 186, 187, 188, 188, 193, 194, 194, 200, 200, 202, 202, 204, 212, 213, 213, 213, 220, 221, 221, 227, 227, 232, 232, 239, 239, 248, 248, 250, 250, 253, 255, 264, 265, 265, 274, 274, 282, 283, 283, 283, 291, 294, 297, 301, 301, 305, 318, 484, 496, 496, 501, 505, 524, 527, 545, 545, 545, 553, 553, 560, 560, 562, 562, 563, 577]}, "(ζ, ζ, ζ)": {"ζ = 0": [0, 0, 0, 99, 99, 99, 111, 111, 111, 116, 116, 116, 131, 131, 149, 149, 149, 160, 160, 160, 179, 181, 181, 181, 184, 184, 185, 187, 187, 187, 202, 202, 202, 205, 205, 205, 215, 215, 229, 229, 229, 232, 232, 232, 248, 263, 263, 263, 266, 266, 266, 267, 267, 267, 270, 270, 270, 270, 270, 270, 282, 282, 282, 286, 286, 286, 300, 310, 310, 488, 488, 492, 492, 492, 522, 522, 522, 540, 549, 549, 549, 574, 574, 574, 575, 575, 575], "ζ = 1/4*": [43, 43, 84, 96, 97, 97, 103, 103, 116, 121, 121, 126, 137, 137, 151, 151, 153, 155, 155, 158, 180, 180, 180, 182, 185, 185, 186, 186, 188, 194, 203, 205, 205, 206, 210, 210, 216, 216, 222, 224, 228, 228, 233, 233, 240, 246, 248, 248, 259, 259, 262, 266, 266, 268, 269, 269, 272, 275, 279, 279, 279, 284, 284, 289, 292, 292, 304, 309, 309, 487, 487, 493, 493, 501, 526, 528, 528, 534, 546, 550, 550, 567, 567, 569, 573, 573, 578], "ζ = 1/2": [75, 75, 85, 85, 92, 95, 95, 121, 123, 125, 125, 144, 144, 149, 149, 149, 154, 156, 156, 172, 172, 178, 178, 185, 188, 188, 191, 191, 191, 193, 196, 198, 198, 208, 217, 218, 218, 218, 223, 223, 227, 229, 229, 229, 229, 237, 238, 238, 255, 255, 258, 260, 260, 266, 269, 269, 274, 277, 280, 284, 284, 284, 286, 286, 299, 299, 306, 306, 308, 486, 486, 495, 495, 516, 523, 533, 539, 540, 540, 547, 547, 560, 560, 567, 569, 569, 579]}}, "density_of_states": {"bin_width_cm-1": 40, "percent_of_modes": [0, 2, 8, 12, 14, 18, 16, 11, 0, 0, 0, 0, 6, 9, 6]}, "mean_frequency_cm-1": 274, "mean_frequency_by_element_cm-1": {"Ni": 218, "Ga": 160, "B": 516}, "debye_temperature_of_the_mean_frequency_K": 525, "widest_gap_cm-1": 166, "branch_groups": [{"branches": 69, "range_cm-1": [0, 318], "kinetic_energy_percent": {"Ni": 85, "Ga": 13}}, {"branches": 18, "range_cm-1": [484, 579], "kinetic_energy_percent": {"B": 93}}], "zero_point_energy_meV_per_atom": 50.9, "vibrational_free_energy_meV_per_atom": {"50 K": 51, "100 K": 49, "200 K": 38, "298 K": 18, "600 K": -83, "1000 K": -275}, "vibrational_entropy_J_per_K_mol_atoms": {"50 K": 1.2, "100 K": 5.7, "200 K": 15.7, "298 K": 23.6, "600 K": 39.5, "1000 K": 51.9}, "isochoric_heat_capacity_J_per_K_mol_atoms": {"50 K": 3.2, "100 K": 10.4, "200 K": 18.1, "298 K": 21.2, "600 K": 23.9, "1000 K": 24.5}, "isochoric_specific_heat_at_298_K_J_per_g_K": 0.424, "mean_on_site_force_constant_N_per_m": {"Ni": 184, "Ga": 122, "B": 174}, "rms_displacement_along_one_axis_at_298_K_Å": {"Ni": 0.067, "Ga": 0.083, "B": 0.072}, "rms_displacement_along_one_axis_at_0_K_Å": {"Ni": 0.039, "Ga": 0.042, "B": 0.057}}, "structure": {"cell": {"a": 10.4}, "sites": [["Ni", "32f", 0.3822, 0.3822, 0.3822], ["Ni", "48h", 0, 0.1688, 0.1688], ["Ga", "4a", 0, 0, 0], ["Ga", "8c", 0.25, 0.25, 0.25], ["B", "24e", 0.2761, 0, 0]], "relaxed_in": "r²SCAN", "starting_structure": "a calculated one from the Materials Project"}, "ground_state": {"method": "r²SCAN", "program": "dft", "energy_above_hull_meV_per_atom": 0, "magnetic_order": "none"}, "notes_on_the_results": {"notes": ["The zone's boundary is listed only where a wave doubles the cell. The softest mode there has 70% of its kinetic energy on Ni and 26% on Ga, and moves the atoms mostly across the wavevector. Ga moves furthest."]}, "run_times": {"this_property": ["r²SCAN single point (29 atoms, 128 k-points): 20 s on 4 vCPUs (Intel Xeon).", "r²SCAN single point, 25 runs: from 54 s (29 atoms, 128 k-points) to 4.2 min (58 atoms, 64 k-points) on 16 vCPUs (Intel Xeon), summing to 69 min.", "phonopy, phonon spectrum and thermal properties from given force constants (29 atoms): 2 s on 4 vCPUs (AMD EPYC).", "phonopy, phonon density of states from given force constants (29 atoms): 1 s on 4 vCPUs (AMD EPYC).", "phonopy, phonon dispersion from given force constants (29 atoms): 1 s on 4 vCPUs (AMD EPYC).", "Together these used 18 vCPU-hours."]}}